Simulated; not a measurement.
{"material": "amorphous SiO₂/largely crystalline HfO₂ with an oxide layer of 75% Ce and 25% Gd", "family": "dipole layers between amorphous silica and largely crystalline hafnia", "design": {"dopant": "Ce", "codopant": "Gd", "share": 25}, "added_cations_1e14_per_cm2": {"Ce": 5.44, "Gd": 1.81}, "method": "Learned potentials made this structure. NEP89 quenched the two films, and PET-MAD relaxed them, and then, with every mass set to 25 u, melted the middle of the stack at 5000 K, held it at 3200 K for 4.5 ps, cooled it to 1400 K in 9 ps and then to 100 K, and relaxed it. r²SCAN in VASP at 420 eV (PAW, Γ point, dipole correction) then relaxed it for up to 12 steps, towards 0.12 eV/Å. Atoms tagged 0 stayed where the potentials put them, and those tagged 2 moved as one body. A threshold shift is the vacuum step of a blank, which is the same stack with a layer of HfO₂, less this stack's. The learned potential is poor for open 4f shells, so it melted Y in place of Gd, and only the DFT relaxation tells the two apart. There Gd is trivalent, with its 4f electrons held in the core, so their levels are left out of the gap. Our DFT code has no PAW file of Eu, Gd or Yb with 4f in the core, so VASP calculated these cells. The undoped ones are our DFT code's.", "check_against_measurements": "This method missed its check: for six elements, differences between mean shifts were 0.32 V off, where 0.25 was allowed and predicting no change gives 0.44. That supports a large change's direction, and not its size. The other quantities are unchecked. No measured shift was compared for Ce. Measured with Gd alone, in other stacks: about −0.35 V from a cap of unknown dose, though +0.11 V without the gate's silicon overlayer (Caraveo-Frescas et al., Applied Physics Letters, 2012).", "limits": "There is no silicon channel, gate metal or fixed charge, and the layer was put at the interface by hand. The potentials have no explicit long-range electrostatics. PET-MAD's energies favour large dipoles more than r²SCAN's do, so it probably exaggerates differences between layers. The slab's free faces can set its gap. The melt's height is fixed by an assumed volume for each oxide, which the added thickness mostly repeats.", "note": "This is one small glass. Its step scatters from glass to glass by 0.6 to 1.2 V, depending on the layer, so only the mean of many is a prediction. A state's shares are of its weight inside VASP's PAW spheres, and another division would give other shares.", "zero_of_the_shifts": "The blank only adds HfO₂ to HfO₂, which should shift nothing, yet its vacuum step lies 0.26 ± 0.05 V from that of the stack with no layer, for an unknown cause. So the zero of these shifts is unsure by about that much, and those from the blank were mostly more negative than the measured ones.", "threshold_shift_of_all_cells_V": {"mean": -0.508, "standard_error": 0.065, "cells": 121, "mean_from_the_stack_with_no_layer": -0.233}, "r2SCAN": {"vacuum_step_hafnia_less_silica_eV": -1.318, "slab_gap_eV": 1.44, "highest_filled_state_shares": {"O": 0.87, "Si": 0.0, "Hf": 0.02, "Ce": 0.1, "Gd": 0.0}, "lowest_empty_state_shares": {"O": 0.01, "Si": 0.0, "Hf": 0.0, "Ce": 0.99, "Gd": 0.0}, "threshold_shift_V": -0.327, "largest_force_left_eV_per_angstrom": 1.518, "dopants": {"Ce": {"effective_coordination_number": 4.81, "oxygen_bond_angstrom": 2.216, "share_of_its_oxygens_on_Si": 0.37, "share_of_its_oxygens_on_Hf": 0.63}, "Gd": {"effective_coordination_number": 6.1, "oxygen_bond_angstrom": 2.366, "share_of_its_oxygens_on_Si": 0.0, "share_of_its_oxygens_on_Hf": 0.83}}, "Si_O_Si_bridges": 42, "oxygens_on_one_Si": 12, "O_O_bonds": 0}, "structure_from_the_learned_potentials": {"cell_angstrom": [10.5, 10.5, 29.0], "elements": "O Si Si O O Si Si O O Si O O Si O O O O O Si O O O O O O O O O Si O O Si O O O Si Si O O O Si O O O Si O O Si O O Si Si Si O Si O O O O Si O O Si Si Si O Si Si O O O O O O Hf O Hf Hf O O O O Hf Hf O Hf O O O O O O Hf Hf O O Hf Hf O O Hf O O Hf Hf O O O O Hf Hf O O Hf O O Hf O O O O O Hf O O Hf O Hf O Hf O O O O Hf O O O Hf O O O O Hf Ce Ce O Ce O O Ce O O O Ce O Gd O O O O O Gd O O Ce O", "tags": "01110100000101101000111101010101000000001111011110100011100101011101100111221122212122111222121122112212222111121121112212121211122222121122112111111111111111111111111", "positions_angstrom": [[0.079, 10.281, 7.394], [6.66, 4.27, 13.084], [6.97, 5.885, 10.742], [1.17, 3.528, 9.543], [1.404, 2.57, 7.191], [5.953, 3.88, 8.667], [5.028, 10.358, 6.759], [2.867, 2.865, 5.08], [10.083, 4.404, 7.414], [9.795, 4.608, 5.803], [2.537, 8.238, 8.163], [7.706, 5.06, 11.995], [1.362, 2.436, 5.569], [9.118, 9.329, 11.397], [3.246, 2.589, 11.07], [9.0, 10.304, 5.235], [7.806, 7.214, 10.398], [5.268, 10.115, 8.338], [1.043, 3.939, 7.99], [8.203, 4.44, 5.452], [8.591, 9.173, 8.864], [4.71, 8.68, 12.601], [0.631, 2.67, 12.006], [0.724, 8.922, 9.876], [4.459, 1.349, 6.455], [0.258, 6.541, 12.147], [0.972, 0.906, 5.179], [3.864, 10.361, 10.522], [0.024, 10.211, 5.757], [3.201, 0.354, 16.496], [4.045, 9.175, 6.226], [4.908, 2.597, 11.162], [6.815, 3.069, 7.235], [0.403, 8.743, 5.236], [2.076, 5.134, 7.596], [9.358, 0.05, 8.447], [3.682, 5.298, 7.818], [0.218, 3.483, 5.042], [10.279, 6.094, 5.353], [7.656, 1.917, 5.116], [4.487, 7.508, 11.494], [2.479, 1.66, 14.136], [6.106, 5.257, 14.222], [7.684, 3.227, 13.775], [0.621, 7.326, 5.976], [4.636, 5.002, 9.104], [5.466, 3.793, 12.099], [5.09, 9.579, 9.827], [6.584, 9.62, 10.517], [2.228, 7.192, 5.765], [1.614, 6.31, 11.343], [4.264, 2.882, 5.926], [7.805, 0.562, 5.98], [8.265, 0.832, 7.526], [0.002, 10.012, 10.835], [5.552, 2.639, 9.651], [7.036, 4.86, 9.453], [6.435, 10.212, 5.976], [4.238, 3.925, 7.184], [3.423, 1.651, 15.479], [4.31, 6.599, 7.064], [1.374, 6.462, 9.743], [3.308, 7.849, 6.774], [1.777, 3.287, 11.035], [1.146, 7.788, 8.833], [9.972, 0.7, 9.792], [7.058, 3.302, 5.664], [7.984, 8.826, 10.335], [2.949, 7.088, 11.771], [5.545, 3.432, 5.047], [0.199, 7.421, 7.56], [1.032, 0.061, 11.924], [9.633, 7.272, 20.315], [4.399, 7.223, 20.19], [4.116, 3.742, 22.432], [0.234, 3.745, 23.906], [5.711, 8.968, 19.798], [3.159, 3.598, 18.319], [5.532, 5.497, 21.949], [3.002, 5.492, 22.144], [2.676, 0.241, 23.955], [8.521, 3.814, 16.571], [6.78, 1.991, 23.532], [0.651, 5.415, 19.858], [8.253, 5.492, 22.144], [6.781, 8.991, 23.533], [9.761, 5.728, 14.507], [4.473, 1.86, 18.338], [7.152, 0.974, 16.492], [7.925, 7.241, 23.956], [5.485, 3.745, 23.904], [5.529, 1.995, 21.947], [8.536, 2.079, 15.274], [1.531, 8.99, 23.534], [10.407, 3.028, 14.73], [9.73, 5.561, 18.348], [1.531, 5.491, 23.535], [4.117, 7.242, 22.434], [1.85, 1.96, 18.286], [1.638, 0.215, 20.132], [1.53, 1.991, 23.532], [0.235, 0.245, 23.906], [1.755, 9.185, 18.084], [9.368, 3.742, 22.432], [9.367, 7.244, 22.433], [0.234, 7.247, 23.908], [0.28, 1.996, 21.949], [1.097, 9.918, 14.488], [9.724, 8.795, 18.237], [8.346, 7.274, 18.642], [5.594, 5.554, 19.767], [3.003, 8.991, 22.144], [1.275, 7.087, 16.323], [8.464, 3.918, 18.588], [7.926, 0.241, 23.955], [7.109, 5.58, 18.304], [0.524, 1.207, 13.584], [9.654, 3.852, 20.327], [2.675, 7.239, 23.957], [3.002, 1.994, 22.143], [6.893, 7.284, 20.082], [8.252, 8.993, 22.144], [3.011, 0.268, 18.604], [2.677, 3.741, 23.958], [1.65, 7.174, 19.775], [9.366, 0.243, 22.431], [4.324, 0.185, 20.332], [5.627, 1.94, 19.916], [6.823, 0.344, 19.764], [4.116, 0.243, 22.432], [5.484, 0.246, 23.905], [0.282, 5.497, 21.95], [8.253, 1.993, 22.142], [5.484, 7.245, 23.908], [0.544, 8.953, 19.829], [0.281, 8.995, 21.948], [9.654, 0.174, 20.238], [4.653, 8.018, 9.945], [6.781, 5.491, 23.534], [5.531, 8.995, 21.95], [4.368, 3.795, 20.216], [6.861, 3.491, 19.668], [7.927, 3.741, 23.957], [0.531, 1.996, 19.856], [6.522, 6.14, 16.089], [9.956, 4.637, 12.943], [5.302, 7.916, 15.862], [5.475, 9.943, 16.294], [1.945, 4.751, 11.708], [9.128, 0.862, 13.861], [0.363, 8.978, 16.082], [1.774, 5.076, 17.948], [7.03, 8.891, 18.107], [8.285, 7.085, 16.501], [8.484, 0.226, 18.212], [1.719, 3.706, 20.056], [0.129, 5.029, 16.328], [5.308, 1.309, 12.025], [9.718, 0.39, 16.434], [4.459, 5.406, 18.054], [4.79, 0.966, 14.773], [4.409, 9.171, 18.219], [2.909, 7.164, 17.972], [3.357, 3.065, 16.267], [5.597, 6.325, 11.5], [3.721, 0.096, 12.615], [9.527, 2.184, 18.467]]}, "structure_after_r2SCAN": {"cell_angstrom": [10.5, 10.5, 29.0], "elements": "O Si Si O O Si Si O O Si O O Si O O O O O Si O O O O O O O O O Si O O Si O O O Si Si O O O Si O O O Si O O Si O O Si Si Si O Si O O O O Si O O Si Si Si O Si Si O O O O O O Hf O Hf Hf O O O O Hf Hf O Hf O O O O O O Hf Hf O O Hf Hf O O Hf O O Hf Hf O O O O Hf Hf O O Hf O O Hf O O O O O Hf O O Hf O Hf O Hf O O O O Hf O O O Hf O O O O Hf Ce Ce O Ce O O Ce O O O Ce O Gd O O O O O Gd O O Ce O", "tags": "01110100000101101000111101010101000000001111011110100011100101011101100111221122212122111222121122112212222111121121112212121211122222121122112111111111111111111111111", "positions_angstrom": [[0.079, 10.281, 7.394], [6.605, 4.171, 13.029], [6.992, 5.815, 10.675], [1.188, 3.494, 9.538], [1.404, 2.57, 7.191], [5.963, 3.859, 8.621], [5.028, 10.358, 6.759], [2.867, 2.865, 5.08], [10.083, 4.404, 7.414], [9.795, 4.608, 5.803], [2.537, 8.238, 8.163], [7.668, 4.887, 11.899], [1.362, 2.436, 5.569], [9.163, 9.291, 11.401], [3.277, 2.396, 11.02], [9.0, 10.304, 5.235], [7.86, 7.158, 10.445], [5.268, 10.115, 8.338], [1.043, 3.939, 7.99], [8.203, 4.44, 5.452], [8.631, 9.147, 8.868], [4.842, 8.602, 12.574], [0.817, 2.848, 12.065], [0.746, 8.972, 9.857], [4.459, 1.349, 6.455], [0.53, 6.072, 12.253], [0.972, 0.906, 5.179], [3.882, 10.198, 10.541], [0.024, 10.211, 5.757], [3.281, 0.339, 16.462], [4.045, 9.175, 6.226], [4.929, 2.476, 11.091], [6.815, 3.069, 7.235], [0.403, 8.743, 5.236], [2.076, 5.134, 7.596], [9.358, 0.05, 8.447], [3.682, 5.298, 7.818], [0.218, 3.483, 5.042], [10.279, 6.094, 5.353], [7.656, 1.917, 5.116], [4.562, 7.432, 11.476], [2.563, 1.685, 14.124], [6.119, 5.251, 14.116], [7.631, 3.15, 13.769], [0.621, 7.326, 5.976], [4.683, 5.001, 9.076], [5.409, 3.647, 12.096], [5.141, 9.504, 9.801], [6.629, 9.566, 10.484], [2.228, 7.192, 5.765], [1.82, 6.165, 11.306], [4.264, 2.882, 5.926], [7.805, 0.562, 5.98], [8.265, 0.832, 7.526], [0.007, 10.039, 10.82], [5.576, 2.608, 9.601], [7.087, 4.831, 9.366], [6.435, 10.212, 5.976], [4.238, 3.925, 7.184], [3.518, 1.645, 15.456], [4.31, 6.599, 7.064], [1.363, 6.49, 9.786], [3.308, 7.849, 6.774], [1.939, 3.293, 10.968], [1.145, 7.796, 8.843], [9.933, 0.721, 9.8], [7.058, 3.302, 5.664], [8.028, 8.774, 10.336], [3.012, 7.092, 11.789], [5.545, 3.432, 5.047], [0.199, 7.421, 7.56], [1.027, 0.151, 11.894], [9.676, 7.314, 20.295], [4.442, 7.234, 20.148], [4.156, 3.756, 22.394], [0.275, 3.758, 23.869], [5.759, 8.97, 19.772], [3.188, 3.609, 18.262], [5.572, 5.51, 21.911], [3.042, 5.505, 22.106], [2.716, 0.254, 23.917], [8.442, 3.885, 16.524], [6.82, 2.005, 23.495], [0.701, 5.401, 19.841], [8.294, 5.506, 22.107], [6.821, 9.004, 23.495], [9.156, 5.657, 14.453], [4.474, 1.872, 18.337], [7.218, 0.949, 16.444], [7.966, 7.254, 23.918], [5.525, 3.758, 23.866], [5.569, 2.008, 21.909], [8.618, 2.058, 15.299], [1.571, 9.003, 23.496], [10.392, 3.108, 14.686], [9.765, 5.583, 18.371], [1.571, 5.504, 23.497], [4.158, 7.256, 22.396], [1.882, 1.939, 18.26], [1.68, 0.23, 20.099], [1.571, 2.005, 23.495], [0.275, 0.258, 23.868], [1.8, 9.213, 18.062], [9.408, 3.756, 22.395], [9.407, 7.257, 22.395], [0.274, 7.26, 23.871], [0.32, 2.009, 21.911], [1.17, 9.995, 14.443], [9.774, 8.88, 18.264], [8.42, 7.314, 18.672], [5.63, 5.566, 19.72], [3.043, 9.004, 22.107], [1.389, 7.194, 16.151], [8.502, 3.962, 18.556], [7.966, 0.254, 23.917], [7.158, 5.657, 18.224], [0.632, 1.257, 13.562], [9.692, 3.866, 20.292], [2.716, 7.252, 23.919], [3.042, 2.007, 22.106], [6.931, 7.292, 20.063], [8.293, 9.006, 22.106], [3.067, 0.289, 18.584], [2.717, 3.755, 23.92], [1.671, 7.188, 19.744], [9.407, 0.256, 22.393], [4.363, 0.188, 20.293], [5.646, 1.972, 19.888], [6.824, 0.353, 19.731], [4.156, 0.256, 22.394], [5.524, 0.26, 23.867], [0.322, 5.51, 21.912], [8.293, 2.007, 22.105], [5.524, 7.259, 23.87], [0.599, 8.978, 19.823], [0.321, 9.009, 21.911], [9.694, 0.221, 20.22], [4.737, 7.934, 9.921], [6.822, 5.504, 23.496], [5.572, 9.009, 21.912], [4.424, 3.788, 20.211], [6.9, 3.48, 19.562], [7.967, 3.754, 23.919], [0.572, 2.013, 19.821], [7.058, 6.049, 15.843], [9.774, 4.465, 12.959], [5.83, 7.887, 15.795], [5.584, 9.902, 16.261], [2.46, 4.732, 11.294], [9.22, 0.954, 13.803], [0.437, 9.127, 16.133], [1.778, 5.101, 17.903], [7.123, 8.904, 18.114], [8.752, 7.097, 16.549], [8.484, 0.274, 18.267], [1.766, 3.712, 20.008], [0.077, 5.378, 16.249], [5.376, 1.168, 11.907], [9.794, 0.516, 16.405], [4.447, 5.342, 18.101], [4.868, 0.944, 14.74], [4.482, 9.183, 18.157], [2.995, 7.13, 17.97], [3.432, 3.045, 16.259], [5.617, 6.206, 11.445], [3.788, -0.005, 12.617], [9.569, 2.235, 18.418]]}, "run_times": ["melt and quench of 2 cells with the learned potential PET-MAD, 64 runs (167 atoms): 2,707 to 6,148 s each on 4 vCPUs (AMD EPYC, Intel Xeon).", "r²SCAN relaxation in VASP, 127 runs (167 atoms): 1,610 to 22,745 s each on 16 vCPUs (AMD EPYC, Intel Xeon).", "HSE06 single point in VASP, 4 runs (167 atoms): 1,684 to 2,945 s each on 16 vCPUs (AMD EPYC, Intel Xeon).", "r²SCAN relaxation in VASP, with no result as it passed its time limit: 24,004 s on 16 vCPUs (Intel Xeon)."]}